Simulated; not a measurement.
{"formula": "BiZnO2F", "space_group": "P4mm", "property": "band gap", "method": {"name": "HSE06, without phonons or spin–orbit coupling, but for the values that name the coupling", "program": "dft", "known_error": "In our tests on 56 compounds of Tl, Pb or Bi, HSE06 without spin–orbit coupling missed the measured gap by 0.5 eV on average, and was usually too wide."}, "notes": ["The change that spin–orbit coupling makes to the gap is from HSE06 made self-consistent with it.", "In our tests on 16 gaps under 4 eV, HSE06 with the coupling was 0.2 eV narrower than measured on average, and it can be 1 eV narrower in an ionic crystal."], "values": {"band_gap_eV": 2.6, "gap_type": "indirect", "valence_top_at": "M", "conduction_bottom_at": "Z", "least_direct_gap_eV": 3.87, "least_direct_gap_at": "Z", "band_gap_with_spin_orbit_eV": 2.4, "least_direct_gap_with_spin_orbit_eV": 3.55}, "structure": {"cell": {"a": 3.823, "c": 4.951}, "sites": [["Bi", "1a", 0, 0, 0], ["Zn", "1b", 0.5, 0.5, 0.3766], ["O", "2c", 0.5, 0, 0.2331], ["F", "1b", 0.5, 0.5, 0.7693]], "relaxed_in": "r²SCAN", "starting_structure": "a calculated one from the Open Quantum Materials Database"}, "ground_state": {"method": "r²SCAN", "program": "dft", "energy_above_hull_meV_per_atom": 27, "band_gap_eV": 1.54, "band_gap_with_spin_orbit_eV": 1.34, "magnetic_order": "none"}, "run_times": {"this_property": ["HSE06 single point with band energies, 2 runs (5 atoms): 7 s (54 k-points, bands at 3 k-points) and 12 s (180 k-points, bands at 2 k-points) on 16 vCPUs (AMD EPYC).", "HSE06+SOC single point with band energies (5 atoms, 54 k-points, bands at 3 k-points): 19 s on 16 vCPUs (AMD EPYC).", "Together these used 10 vCPU-minutes."]}}